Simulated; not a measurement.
{"material": "amorphous Si₀.₉Be₀.₁O₁.₉ on GaN", "family": "amorphous insulators on GaN and silicon carbide", "design": {"channel": "GaN", "host": "Si", "guest": "Be", "share": 0.1, "nitrogen": 0}, "what": "one periodic stack of amorphous Si₀.₉Be₀.₁O₁.₉ and GaN(0001), with two interfaces", "formula": "Be4Ga120H18N120O89Si38", "method": "Quenched from the melt with the learned potential PET-MAD, and partly relaxed in r²SCAN with the channel's inner planes held. The barriers use this stack's line-up, HSE06 edges for the channel, and dielectric-dependent PBE0 edges for the vibrating glass. The channel is two mirrored halves, whose backs are capped with hydrogen and face each other across a gap.", "check_against_measurements": {"summary": "Barriers for holes were compared with 18 photoemission values from three groups, mostly of simple oxides on GaN. A change of insulator within one group's values was 0.63 eV off, against 1.03 eV for predicting no change, but among the metal oxides alone it was hardly better than predicting no change. Barriers for electrons failed the same check (1.6 eV off, no better than no change), and oxynitrides, the interface's own dipole and the other properties are unchecked.", "properties": {"barrier for holes": {"bar": "missed, with an error in a change of 0.63 eV, where 0.5 was allowed and predicting no change gives 1.03", "least_change_taken_as_resolved": "0.65 eV"}}, "failed": {"barrier for electrons": "an error in a change of 1.63 eV, against a bar of 0.50 and 1.60 for predicting no change"}}, "caveats": ["The hybrid's gaps of these glasses can miss those of real films by about 2 eV either way. Silica's is 9.9 eV against a measured 8.9 (Afanas'ev and Stesmans, 2000), and MgO's barriers on GaN are 2.3 eV for holes and 0.1 for electrons, against a measured 1.2 and 2.8 (Supardan and colleagues, 2019)."], "caution": "Some of these results are doubtful; see the notes after them.", "against_photoemission": "This very pair wasn't compared. In the check's SiO₂ on GaN, the barrier for holes is within 0.1 eV of the median of 2 series of measurements (whose values span 1.2 eV). This design may miss by another amount.", "quench_ps": 13.8, "barriers_ev": {"electrons": 4.181, "holes": 2.185}, "r2scan_gap_at_one_k_point_ev": 2.149, "largest_force_left_ev_angstrom": 0.31, "structure_from_learned_potential": {"lattice_angstrom": [[9.567, 5.524, 0.0], [-9.567, 5.524, 0.0], [0.0, 0.0, 46.677]], "sites_fractional": [["Ga", 0.9994, 0.4993, 0.6022], ["Ga", 0.1739, 0.8316, 0.6001], ["Ga", 0.0108, 0.0008, 0.6012], ["Ga", 0.1712, 0.3489, 0.6024], ["Ga", 0.3434, 0.6661, 0.6053], ["Ga", 0.3357, 0.1752, 0.5977], ["Ga", 0.5129, 0.5049, 0.598], ["Ga", 0.6728, 0.8328, 0.5992], ["Ga", 0.5004, 0.0032, 0.5992], ["Ga", 0.6654, 0.3365, 0.6024], ["Ga", 0.8394, 0.6706, 0.6011], ["Ga", 0.8297, 0.1677, 0.6007], ["N", 0.1737, 0.6625, 0.5885], ["N", 0.3344, 0.0047, 0.5868], ["N", 0.1659, 0.1755, 0.5878], ["N", 0.344, 0.5052, 0.5875], ["N", 0.5045, 0.8374, 0.5881], ["N", 0.5039, 0.3337, 0.5853], ["N", 0.6766, 0.6718, 0.5847], ["N", 0.8416, 0.0032, 0.589], ["N", 0.6647, 0.1701, 0.5864], ["N", 0.8332, 0.5005, 0.5884], ["N", 0.008, 0.8342, 0.5869], ["N", 0.9979, 0.3322, 0.5875], ["Ga", 0.1679, 0.665, 0.5464], ["Ga", 0.3333, 0.0003, 0.5449], ["Ga", 0.1657, 0.1684, 0.5456], ["Ga", 0.3345, 0.5011, 0.5458], ["Ga", 0.4996, 0.8328, 0.5458], ["Ga", 0.5014, 0.3335, 0.5444], ["Ga", 0.6682, 0.6671, 0.5442], ["Ga", 0.8348, 0.0007, 0.546], ["Ga", 0.6663, 0.1678, 0.5451], ["Ga", 0.833, 0.4997, 0.5462], ["Ga", 0.0006, 0.833, 0.5453], ["Ga", 0.9998, 0.3333, 0.5459], ["N", 0.0, 0.5, 0.5317], ["N", 0.1667, 0.8333, 0.5317], ["N", 0.0, 0.0, 0.5317], ["N", 0.1667, 0.3333, 0.5317], ["N", 0.3333, 0.6667, 0.5317], ["N", 0.3333, 0.1667, 0.5317], ["N", 0.5, 0.5, 0.5317], ["N", 0.6667, 0.8333, 0.5317], ["N", 0.5, 0.0, 0.5317], ["N", 0.6667, 0.3333, 0.5317], ["N", 0.8333, 0.6667, 0.5317], ["N", 0.8333, 0.1667, 0.5317], ["Ga", 0.0, 0.5, 0.4898], ["Ga", 0.1667, 0.8333, 0.4898], ["Ga", 0.0, 0.0, 0.4898], ["Ga", 0.1667, 0.3333, 0.4898], ["Ga", 0.3333, 0.6667, 0.4898], ["Ga", 0.3333, 0.1667, 0.4898], ["Ga", 0.5, 0.5, 0.4898], ["Ga", 0.6667, 0.8333, 0.4898], ["Ga", 0.5, 0.0, 0.4898], ["Ga", 0.6667, 0.3333, 0.4898], ["Ga", 0.8333, 0.6667, 0.4898], ["Ga", 0.8333, 0.1667, 0.4898], ["N", 0.1667, 0.6667, 0.4761], ["N", 0.3333, 1.0, 0.4761], ["N", 0.1667, 0.1667, 0.4761], ["N", 0.3333, 0.5, 0.4761], ["N", 0.5, 0.8333, 0.4761], ["N", 0.5, 0.3333, 0.4761], ["N", 0.6667, 0.6667, 0.4761], ["N", 0.8333, 1.0, 0.4761], ["N", 0.6667, 0.1667, 0.4761], ["N", 0.8333, 0.5, 0.4761], ["N", 0.0, 0.8333, 0.4761], ["N", 1.0, 0.3333, 0.4761], ["Ga", 0.1667, 0.6667, 0.4342], ["Ga", 0.3333, 1.0, 0.4342], ["Ga", 0.1667, 0.1667, 0.4342], ["Ga", 0.3333, 0.5, 0.4342], ["Ga", 0.5, 0.8333, 0.4342], ["Ga", 0.5, 0.3333, 0.4342], ["Ga", 0.6667, 0.6667, 0.4342], ["Ga", 0.8333, 1.0, 0.4342], ["Ga", 0.6667, 0.1667, 0.4342], ["Ga", 0.8333, 0.5, 0.4342], ["Ga", 0.0, 0.8333, 0.4342], ["Ga", 1.0, 0.3333, 0.4342], ["N", 0.0, 0.5, 0.4205], ["N", 0.1667, 0.8333, 0.4205], ["N", 0.0, 0.0, 0.4205], ["N", 0.1667, 0.3333, 0.4205], ["N", 0.3333, 0.6667, 0.4205], ["N", 0.3333, 0.1667, 0.4205], ["N", 0.5, 0.5, 0.4205], ["N", 0.6667, 0.8333, 0.4205], ["N", 0.5, 0.0, 0.4205], ["N", 0.6667, 0.3333, 0.4205], ["N", 0.8333, 0.6667, 0.4205], ["N", 0.8333, 0.1667, 0.4205], ["Ga", 0.0, 0.5, 0.3785], ["Ga", 0.1667, 0.8333, 0.3785], ["Ga", 0.0, 0.0, 0.3785], ["Ga", 0.1667, 0.3333, 0.3785], ["Ga", 0.3333, 0.6667, 0.3785], ["Ga", 0.3333, 0.1667, 0.3785], ["Ga", 0.5, 0.5, 0.3785], ["Ga", 0.6667, 0.8333, 0.3785], ["Ga", 0.5, 0.0, 0.3785], ["Ga", 0.6667, 0.3333, 0.3785], ["Ga", 0.8333, 0.6667, 0.3785], ["Ga", 0.8333, 0.1667, 0.3785], ["N", 0.1667, 0.6667, 0.3648], ["N", 0.3333, 1.0, 0.3648], ["N", 0.1667, 0.1667, 0.3648], ["N", 0.3333, 0.5, 0.3648], ["N", 0.5, 0.8333, 0.3648], ["N", 0.5, 0.3333, 0.3648], ["N", 0.6667, 0.6667, 0.3648], ["N", 0.8333, 1.0, 0.3648], ["N", 0.6667, 0.1667, 0.3648], ["N", 0.8333, 0.5, 0.3648], ["N", 0.0, 0.8333, 0.3648], ["N", 1.0, 0.3333, 0.3648], ["H", 0.3333, 1.0, 0.343], ["H", 0.1667, 0.1667, 0.343], ["H", 0.3333, 0.5, 0.343], ["H", 0.5, 0.8333, 0.343], ["H", 0.6667, 0.6667, 0.343], ["H", 0.6667, 0.1667, 0.343], ["H", 0.8333, 0.5, 0.343], ["H", 0.0, 0.8333, 0.343], ["H", 1.0, 0.3333, 0.343], ["Ga", 0.9994, 0.5009, 0.9993], ["Ga", 0.1657, 0.8295, 0.0035], ["Ga", 0.999, 0.9977, 0.0018], ["Ga", 0.1635, 0.3275, 0.0004], ["Ga", 0.3258, 0.6665, 0.9964], ["Ga", 0.3247, 0.1577, 0.0001], ["Ga", 0.5116, 0.5032, 1.0], ["Ga", 0.672, 0.8405, 0.9999], ["Ga", 0.5017, 0.9985, 0.9979], ["Ga", 0.6564, 0.3224, 1.0], ["Ga", 0.8205, 0.654, 0.0024], ["Ga", 0.8392, 0.1763, 0.0021], ["N", 0.1659, 0.6646, 0.0154], ["N", 0.3361, 0.9974, 0.014], ["N", 0.1642, 0.1614, 0.0154], ["N", 0.338, 0.5007, 0.0098], ["N", 0.4984, 0.8303, 0.0113], ["N", 0.4927, 0.3273, 0.013], ["N", 0.6664, 0.6726, 0.0152], ["N", 0.8373, 0.0068, 0.0144], ["N", 0.6643, 0.1639, 0.0139], ["N", 0.8241, 0.4896, 0.0131], ["N", 0.992, 0.8243, 0.0139], ["N", 0.0069, 0.3427, 0.0156], ["Ga", 0.1669, 0.6656, 0.0561], ["Ga", 0.335, 0.0004, 0.0557], ["Ga", 0.1666, 0.1663, 0.0563], ["Ga", 0.3339, 0.5009, 0.0542], ["Ga", 0.499, 0.8327, 0.0543], ["Ga", 0.4988, 0.3323, 0.0554], ["Ga", 0.6665, 0.6679, 0.0565], ["Ga", 0.834, 0.0011, 0.056], ["Ga", 0.6659, 0.166, 0.0557], ["Ga", 0.8329, 0.498, 0.0556], ["Ga", 0.999, 0.8323, 0.0562], ["Ga", 0.0014, 0.3353, 0.0563], ["N", 0.0, 0.5, 0.0694], ["N", 0.1667, 0.8333, 0.0694], ["N", 0.0, 0.0, 0.0694], ["N", 0.1667, 0.3333, 0.0694], ["N", 0.3333, 0.6667, 0.0694], ["N", 0.3333, 0.1667, 0.0694], ["N", 0.5, 0.5, 0.0694], ["N", 0.6667, 0.8333, 0.0694], ["N", 0.5, 0.0, 0.0694], ["N", 0.6667, 0.3333, 0.0694], ["N", 0.8333, 0.6667, 0.0694], ["N", 0.8333, 0.1667, 0.0694], ["Ga", 0.0, 0.5, 0.1113], ["Ga", 0.1667, 0.8333, 0.1113], ["Ga", 0.0, 0.0, 0.1113], ["Ga", 0.1667, 0.3333, 0.1113], ["Ga", 0.3333, 0.6667, 0.1113], ["Ga", 0.3333, 0.1667, 0.1113], ["Ga", 0.5, 0.5, 0.1113], ["Ga", 0.6667, 0.8333, 0.1113], ["Ga", 0.5, 0.0, 0.1113], ["Ga", 0.6667, 0.3333, 0.1113], ["Ga", 0.8333, 0.6667, 0.1113], ["Ga", 0.8333, 0.1667, 0.1113], ["N", 0.1667, 0.6667, 0.125], ["N", 0.3333, 1.0, 0.125], ["N", 0.1667, 0.1667, 0.125], ["N", 0.3333, 0.5, 0.125], ["N", 0.5, 0.8333, 0.125], ["N", 0.5, 0.3333, 0.125], ["N", 0.6667, 0.6667, 0.125], ["N", 0.8333, 1.0, 0.125], ["N", 0.6667, 0.1667, 0.125], ["N", 0.8333, 0.5, 0.125], ["N", 0.0, 0.8333, 0.125], ["N", 1.0, 0.3333, 0.125], ["Ga", 0.1667, 0.6667, 0.1669], ["Ga", 0.3333, 1.0, 0.1669], ["Ga", 0.1667, 0.1667, 0.1669], ["Ga", 0.3333, 0.5, 0.1669], ["Ga", 0.5, 0.8333, 0.1669], ["Ga", 0.5, 0.3333, 0.1669], ["Ga", 0.6667, 0.6667, 0.1669], ["Ga", 0.8333, 1.0, 0.1669], ["Ga", 0.6667, 0.1667, 0.1669], ["Ga", 0.8333, 0.5, 0.1669], ["Ga", 0.0, 0.8333, 0.1669], ["Ga", 1.0, 0.3333, 0.1669], ["N", 0.0, 0.5, 0.1806], ["N", 0.1667, 0.8333, 0.1806], ["N", 0.0, 0.0, 0.1806], ["N", 0.1667, 0.3333, 0.1806], ["N", 0.3333, 0.6667, 0.1806], ["N", 0.3333, 0.1667, 0.1806], ["N", 0.5, 0.5, 0.1806], ["N", 0.6667, 0.8333, 0.1806], ["N", 0.5, 0.0, 0.1806], ["N", 0.6667, 0.3333, 0.1806], ["N", 0.8333, 0.6667, 0.1806], ["N", 0.8333, 0.1667, 0.1806], ["Ga", 0.0, 0.5, 0.2226], ["Ga", 0.1667, 0.8333, 0.2226], ["Ga", 0.0, 0.0, 0.2226], ["Ga", 0.1667, 0.3333, 0.2226], ["Ga", 0.3333, 0.6667, 0.2226], ["Ga", 0.3333, 0.1667, 0.2226], ["Ga", 0.5, 0.5, 0.2226], ["Ga", 0.6667, 0.8333, 0.2226], ["Ga", 0.5, 0.0, 0.2226], ["Ga", 0.6667, 0.3333, 0.2226], ["Ga", 0.8333, 0.6667, 0.2226], ["Ga", 0.8333, 0.1667, 0.2226], ["N", 0.1667, 0.6667, 0.2363], ["N", 0.3333, 1.0, 0.2363], ["N", 0.1667, 0.1667, 0.2363], ["N", 0.3333, 0.5, 0.2363], ["N", 0.5, 0.8333, 0.2363], ["N", 0.5, 0.3333, 0.2363], ["N", 0.6667, 0.6667, 0.2363], ["N", 0.8333, 1.0, 0.2363], ["N", 0.6667, 0.1667, 0.2363], ["N", 0.8333, 0.5, 0.2363], ["N", 0.0, 0.8333, 0.2363], ["N", 1.0, 0.3333, 0.2363], ["H", 0.3333, 1.0, 0.2581], ["H", 0.1667, 0.1667, 0.2581], ["H", 0.3333, 0.5, 0.2581], ["H", 0.5, 0.8333, 0.2581], ["H", 0.6667, 0.6667, 0.2581], ["H", 0.6667, 0.1667, 0.2581], ["H", 0.8333, 0.5, 0.2581], ["H", 0.0, 0.8333, 0.2581], ["H", 1.0, 0.3333, 0.2581], ["O", 0.0726, 0.2292, 0.7264], ["Si", 0.0045, 0.8963, 0.8442], ["Si", 0.2102, 0.107, 0.658], ["O", 0.8971, 0.095, 0.7676], ["O", 0.6493, 0.3088, 0.8767], ["O", 0.942, 0.7875, 0.817], ["O", 0.5906, 0.6415, 0.6791], ["Si", 0.3026, 0.521, 0.8562], ["O", 0.1875, 0.4385, 0.6374], ["O", 0.1211, 0.7101, 0.9144], ["O", 0.4054, 0.4738, 0.7802], ["O", 0.474, 0.094, 0.9078], ["O", 0.5421, 0.0613, 0.8513], ["O", 0.5906, 0.8918, 0.8195], ["O", 0.9913, 0.2311, 0.8716], ["O", 0.4157, 0.0319, 0.7522], ["Si", 0.9617, 0.6502, 0.8189], ["Si", 0.8573, 0.9313, 0.9415], ["O", 0.4913, 0.4019, 0.9224], ["Be", 0.4913, 0.3574, 0.6508], ["O", 0.5825, 0.4987, 0.6335], ["Si", 0.2638, 0.4741, 0.7911], ["Si", 0.0614, 0.2044, 0.7604], ["O", 0.3348, 0.2208, 0.6365], ["O", 0.997, 0.9476, 0.9608], ["O", 0.1776, 0.5053, 0.876], ["O", 0.6659, 0.1402, 0.6875], ["Be", 0.971, 0.826, 0.6567], ["O", 0.2346, 0.8329, 0.7814], ["Si", 0.9831, 0.2403, 0.9454], ["O", 0.1496, 0.1354, 0.7749], ["O", 0.0716, 0.9833, 0.6396], ["O", 0.7225, 0.5793, 0.7872], ["O", 0.2908, 0.0365, 0.6738], ["Si", 0.4175, 0.2504, 0.8295], ["Si", 0.4715, 0.4221, 0.7543], ["O", 0.1519, 0.9005, 0.7334], ["O", 0.7906, 0.1307, 0.8345], ["Si", 0.0339, 0.3777, 0.8874], ["O", 0.2928, 0.2759, 0.8212], ["O", 0.9384, 0.9512, 0.7293], ["O", 0.9747, 0.4808, 0.6407], ["Si", 0.6828, 0.5554, 0.821], ["O", 0.5271, 0.657, 0.914], ["O", 0.1436, 0.018, 0.8286], ["O", 0.865, 0.2416, 0.9658], ["Si", 0.1524, 0.143, 0.8098], ["O", 0.9907, 0.8245, 0.688], ["O", 0.0449, 0.359, 0.9213], ["Si", 0.4881, 0.149, 0.7773], ["O", 0.1468, 0.1785, 0.6778], ["O", 0.1419, 0.958, 0.9147], ["O", 0.5892, 0.2772, 0.9571], ["O", 0.7308, 0.223, 0.9197], ["Si", 0.6463, 0.1617, 0.6535], ["O", 0.1632, 0.8395, 0.9631], ["Be", 0.6903, 0.6419, 0.6486], ["O", 0.4404, 0.3832, 0.6788], ["O", 0.912, 0.972, 0.8523], ["Si", 0.2936, 0.6968, 0.7005], ["O", 0.5073, 0.2979, 0.7631], ["Si", 0.5813, 0.7723, 0.841], ["Si", 0.7717, 0.363, 0.9001], ["Si", 0.3336, 0.9277, 0.66], ["O", 0.0025, 0.5664, 0.9634], ["O", 0.2625, 0.6189, 0.786], ["O", 0.1572, 0.5968, 0.6819], ["Si", 0.8159, 0.957, 0.7477], ["O", 0.7684, 0.1496, 0.6378], ["O", 0.6115, 0.125, 0.7935], ["Si", 0.926, 0.1234, 0.8449], ["O", 0.6086, 0.8891, 0.6787], ["O", 0.8151, 0.5457, 0.8348], ["O", 0.3961, 0.1822, 0.8611], ["O", 0.6541, 0.5947, 0.8827], ["Si", 0.4977, 0.5104, 0.898], ["O", 0.8861, 0.7042, 0.7401], ["Si", 0.5134, 0.1535, 0.8746], ["O", 0.5565, 0.3997, 0.8268], ["Si", 0.6306, 0.0553, 0.8234], ["O", 0.2167, 0.8281, 0.6378], ["O", 0.127, 0.3579, 0.7744], ["O", 0.6797, 0.7848, 0.6371], ["Si", 0.7162, 0.0261, 0.6957], ["O", 0.2778, 0.1128, 0.9625], ["O", 0.7364, 0.8076, 0.7641], ["Si", 0.4487, 0.5056, 0.6981], ["O", 0.7276, 0.8646, 0.9629], ["Be", 0.0966, 0.8196, 0.8978], ["O", 0.3813, 0.6126, 0.7013], ["O", 0.4148, 0.7001, 0.6427], ["Si", 0.1619, 0.679, 0.7952], ["O", 0.5348, 0.0209, 0.9589], ["O", 0.6623, 0.8393, 0.8714], ["O", 0.7058, 0.9832, 0.7292], ["Si", 0.272, 0.8797, 0.7483], ["O", 0.6388, 0.6731, 0.8283], ["O", 0.0311, 0.1766, 0.8182], ["Si", 0.1421, 0.6848, 0.9468], ["O", 0.2406, 0.4585, 0.8254], ["O", 0.9922, 0.5979, 0.7875], ["Si", 0.6766, 0.7443, 0.8957], ["Si", 0.9943, 0.8432, 0.7216], ["O", 0.2767, 0.6781, 0.9593], ["O", 0.8747, 0.0735, 0.6866], ["Si", 0.0296, 0.2022, 0.6933], ["Si", 0.1573, 0.9756, 0.9477], ["O", 0.025, 0.8144, 0.8697], ["O", 0.1146, 0.2624, 0.9644], ["O", 0.9106, 0.0863, 0.9303], ["O", 0.4893, 0.0213, 0.642], ["O", 0.4201, 0.6807, 0.8508], ["Si", 0.6252, 0.4298, 0.9417], ["O", 0.7606, 0.4733, 0.9221], ["O", 0.3733, 0.4444, 0.875], ["O", 0.0224, 0.3339, 0.6814], ["O", 0.6119, 0.5551, 0.7399], ["O", 0.3744, 0.4058, 0.727], ["Si", 0.5566, 0.7516, 0.6603], ["Si", 0.5791, 0.1407, 0.9357], ["O", 0.8165, 0.8265, 0.9146], ["O", 0.9166, 0.4232, 0.884], ["O", 0.3637, 0.8496, 0.6851], ["O", 0.6491, 0.5311, 0.969], ["O", 0.6229, 0.29, 0.6429], ["O", 0.2783, 0.7497, 0.7323], ["Si", 0.7476, 0.6674, 0.7582], ["Si", 0.0876, 0.4646, 0.6597], ["O", 0.8514, 0.7003, 0.6405], ["O", 0.1219, 0.6869, 0.8294], ["O", 0.4019, 0.1347, 0.8061]]}, "structure_after_r2scan": {"lattice_angstrom": [[9.567, 5.524, 0.0], [-9.567, 5.524, 0.0], [0.0, 0.0, 46.677]], "sites_fractional": [["Ga", 0.9962, 0.4965, 0.6024], ["Ga", 0.1716, 0.8278, 0.6001], ["Ga", 0.0059, 0.9959, 0.6011], ["Ga", 0.1677, 0.3484, 0.6008], ["Ga", 0.3308, 0.6537, 0.6076], ["Ga", 0.3317, 0.1729, 0.5988], ["Ga", 0.5094, 0.5001, 0.5977], ["Ga", 0.6669, 0.8277, 0.6], ["Ga", 0.4976, 0.9983, 0.5994], ["Ga", 0.6649, 0.3297, 0.6022], ["Ga", 0.837, 0.6661, 0.6015], ["Ga", 0.826, 0.1606, 0.6008], ["N", 0.1692, 0.6593, 0.5881], ["N", 0.3321, 0.0036, 0.5873], ["N", 0.1621, 0.1717, 0.5878], ["N", 0.3424, 0.5018, 0.5869], ["N", 0.4986, 0.8306, 0.5887], ["N", 0.5017, 0.3291, 0.586], ["N", 0.6738, 0.6674, 0.5854], ["N", 0.8371, 0.9963, 0.5888], ["N", 0.6627, 0.1638, 0.586], ["N", 0.8302, 0.4972, 0.5881], ["N", 0.0049, 0.8301, 0.5873], ["N", 0.9927, 0.3277, 0.5875], ["Ga", 0.1677, 0.6647, 0.5465], ["Ga", 0.3332, 0.0005, 0.5453], ["Ga", 0.1653, 0.1679, 0.5456], ["Ga", 0.3346, 0.5017, 0.5456], ["Ga", 0.4987, 0.8318, 0.5465], ["Ga", 0.501, 0.3327, 0.5448], ["Ga", 0.6682, 0.667, 0.5446], ["Ga", 0.834, 0.9997, 0.5461], ["Ga", 0.666, 0.1668, 0.5451], ["Ga", 0.8328, 0.4996, 0.5462], ["Ga", 0.0003, 0.8322, 0.5455], ["Ga", 0.9987, 0.3328, 0.5458], ["N", 0.0, 0.5, 0.5317], ["N", 0.1667, 0.8333, 0.5317], ["N", 0.0, 0.0, 0.5317], ["N", 0.1667, 0.3333, 0.5317], ["N", 0.3333, 0.6667, 0.5317], ["N", 0.3333, 0.1667, 0.5317], ["N", 0.5, 0.5, 0.5317], ["N", 0.6667, 0.8333, 0.5317], ["N", 0.5, 0.0, 0.5317], ["N", 0.6667, 0.3333, 0.5317], ["N", 0.8333, 0.6667, 0.5317], ["N", 0.8333, 0.1667, 0.5317], ["Ga", 0.0, 0.5, 0.4898], ["Ga", 0.1667, 0.8333, 0.4898], ["Ga", 0.0, 0.0, 0.4898], ["Ga", 0.1667, 0.3333, 0.4898], ["Ga", 0.3333, 0.6667, 0.4898], ["Ga", 0.3333, 0.1667, 0.4898], ["Ga", 0.5, 0.5, 0.4898], ["Ga", 0.6667, 0.8333, 0.4898], ["Ga", 0.5, 0.0, 0.4898], ["Ga", 0.6667, 0.3333, 0.4898], ["Ga", 0.8333, 0.6667, 0.4898], ["Ga", 0.8333, 0.1667, 0.4898], ["N", 0.1667, 0.6667, 0.4761], ["N", 0.3333, 1.0, 0.4761], ["N", 0.1667, 0.1667, 0.4761], ["N", 0.3333, 0.5, 0.4761], ["N", 0.5, 0.8333, 0.4761], ["N", 0.5, 0.3333, 0.4761], ["N", 0.6667, 0.6667, 0.4761], ["N", 0.8333, 1.0, 0.4761], ["N", 0.6667, 0.1667, 0.4761], ["N", 0.8333, 0.5, 0.4761], ["N", 0.0, 0.8333, 0.4761], ["N", 1.0, 0.3333, 0.4761], ["Ga", 0.1667, 0.6667, 0.4342], ["Ga", 0.3333, 1.0, 0.4342], ["Ga", 0.1667, 0.1667, 0.4342], ["Ga", 0.3333, 0.5, 0.4342], ["Ga", 0.5, 0.8333, 0.4342], ["Ga", 0.5, 0.3333, 0.4342], ["Ga", 0.6667, 0.6667, 0.4342], ["Ga", 0.8333, 1.0, 0.4342], ["Ga", 0.6667, 0.1667, 0.4342], ["Ga", 0.8333, 0.5, 0.4342], ["Ga", 0.0, 0.8333, 0.4342], ["Ga", 1.0, 0.3333, 0.4342], ["N", 0.0, 0.5, 0.4205], ["N", 0.1667, 0.8333, 0.4205], ["N", 0.0, 0.0, 0.4205], ["N", 0.1667, 0.3333, 0.4205], ["N", 0.3333, 0.6667, 0.4205], ["N", 0.3333, 0.1667, 0.4205], ["N", 0.5, 0.5, 0.4205], ["N", 0.6667, 0.8333, 0.4205], ["N", 0.5, 0.0, 0.4205], ["N", 0.6667, 0.3333, 0.4205], ["N", 0.8333, 0.6667, 0.4205], ["N", 0.8333, 0.1667, 0.4205], ["Ga", 0.0, 0.5, 0.3785], ["Ga", 0.1667, 0.8333, 0.3785], ["Ga", 0.0, 0.0, 0.3785], ["Ga", 0.1667, 0.3333, 0.3785], ["Ga", 0.3333, 0.6667, 0.3785], ["Ga", 0.3333, 0.1667, 0.3785], ["Ga", 0.5, 0.5, 0.3785], ["Ga", 0.6667, 0.8333, 0.3785], ["Ga", 0.5, 0.0, 0.3785], ["Ga", 0.6667, 0.3333, 0.3785], ["Ga", 0.8333, 0.6667, 0.3785], ["Ga", 0.8333, 0.1667, 0.3785], ["N", 0.1667, 0.6667, 0.3648], ["N", 0.3333, 1.0, 0.3648], ["N", 0.1667, 0.1667, 0.3648], ["N", 0.3333, 0.5, 0.3648], ["N", 0.5, 0.8333, 0.3648], ["N", 0.5, 0.3333, 0.3648], ["N", 0.6667, 0.6667, 0.3648], ["N", 0.8333, 1.0, 0.3648], ["N", 0.6667, 0.1667, 0.3648], ["N", 0.8333, 0.5, 0.3648], ["N", 0.0, 0.8333, 0.3648], ["N", 1.0, 0.3333, 0.3648], ["H", 0.3333, 1.0, 0.343], ["H", 0.1667, 0.1667, 0.343], ["H", 0.3333, 0.5, 0.343], ["H", 0.5, 0.8333, 0.343], ["H", 0.6667, 0.6667, 0.343], ["H", 0.6667, 0.1667, 0.343], ["H", 0.8333, 0.5, 0.343], ["H", 0.0, 0.8333, 0.343], ["H", 1.0, 0.3333, 0.343], ["Ga", 0.9994, 0.5035, 0.9991], ["Ga", 0.1658, 0.8318, 0.0034], ["Ga", 0.999, 0.9994, 0.0019], ["Ga", 0.1631, 0.3292, 0.0003], ["Ga", 0.3259, 0.669, 0.9962], ["Ga", 0.3259, 0.1605, 0.0003], ["Ga", 0.5117, 0.5055, 0.0003], ["Ga", 0.6726, 0.8424, 0.0001], ["Ga", 0.5018, 0.0004, 0.9979], ["Ga", 0.657, 0.3246, 0.9999], ["Ga", 0.8205, 0.6561, 0.0017], ["Ga", 0.839, 0.1783, 0.002], ["N", 0.1663, 0.6671, 0.0153], ["N", 0.3364, 0.9993, 0.0141], ["N", 0.1645, 0.1634, 0.0153], ["N", 0.3375, 0.5027, 0.0098], ["N", 0.4988, 0.8322, 0.0114], ["N", 0.4938, 0.3298, 0.0132], ["N", 0.6672, 0.6746, 0.0153], ["N", 0.8381, 0.0092, 0.0145], ["N", 0.6644, 0.1658, 0.014], ["N", 0.8247, 0.4922, 0.013], ["N", 0.9922, 0.8263, 0.0138], ["N", 0.007, 0.3449, 0.0155], ["Ga", 0.1668, 0.6658, 0.056], ["Ga", 0.335, 0.0005, 0.0556], ["Ga", 0.1666, 0.1666, 0.0562], ["Ga", 0.3337, 0.5011, 0.0541], ["Ga", 0.499, 0.833, 0.0542], ["Ga", 0.4989, 0.3325, 0.0555], ["Ga", 0.6667, 0.6682, 0.0565], ["Ga", 0.8341, 0.0015, 0.056], ["Ga", 0.6658, 0.1662, 0.0556], ["Ga", 0.8328, 0.4983, 0.0554], ["Ga", 0.9988, 0.8323, 0.056], ["Ga", 0.0015, 0.3356, 0.0561], ["N", 0.0, 0.5, 0.0694], ["N", 0.1667, 0.8333, 0.0694], ["N", 0.0, 0.0, 0.0694], ["N", 0.1667, 0.3333, 0.0694], ["N", 0.3333, 0.6667, 0.0694], ["N", 0.3333, 0.1667, 0.0694], ["N", 0.5, 0.5, 0.0694], ["N", 0.6667, 0.8333, 0.0694], ["N", 0.5, 0.0, 0.0694], ["N", 0.6667, 0.3333, 0.0694], ["N", 0.8333, 0.6667, 0.0694], ["N", 0.8333, 0.1667, 0.0694], ["Ga", 0.0, 0.5, 0.1113], ["Ga", 0.1667, 0.8333, 0.1113], ["Ga", 0.0, 0.0, 0.1113], ["Ga", 0.1667, 0.3333, 0.1113], ["Ga", 0.3333, 0.6667, 0.1113], ["Ga", 0.3333, 0.1667, 0.1113], ["Ga", 0.5, 0.5, 0.1113], ["Ga", 0.6667, 0.8333, 0.1113], ["Ga", 0.5, 0.0, 0.1113], ["Ga", 0.6667, 0.3333, 0.1113], ["Ga", 0.8333, 0.6667, 0.1113], ["Ga", 0.8333, 0.1667, 0.1113], ["N", 0.1667, 0.6667, 0.125], ["N", 0.3333, 1.0, 0.125], ["N", 0.1667, 0.1667, 0.125], ["N", 0.3333, 0.5, 0.125], ["N", 0.5, 0.8333, 0.125], ["N", 0.5, 0.3333, 0.125], ["N", 0.6667, 0.6667, 0.125], ["N", 0.8333, 1.0, 0.125], ["N", 0.6667, 0.1667, 0.125], ["N", 0.8333, 0.5, 0.125], ["N", 0.0, 0.8333, 0.125], ["N", 1.0, 0.3333, 0.125], ["Ga", 0.1667, 0.6667, 0.1669], ["Ga", 0.3333, 1.0, 0.1669], ["Ga", 0.1667, 0.1667, 0.1669], ["Ga", 0.3333, 0.5, 0.1669], ["Ga", 0.5, 0.8333, 0.1669], ["Ga", 0.5, 0.3333, 0.1669], ["Ga", 0.6667, 0.6667, 0.1669], ["Ga", 0.8333, 1.0, 0.1669], ["Ga", 0.6667, 0.1667, 0.1669], ["Ga", 0.8333, 0.5, 0.1669], ["Ga", 0.0, 0.8333, 0.1669], ["Ga", 1.0, 0.3333, 0.1669], ["N", 0.0, 0.5, 0.1806], ["N", 0.1667, 0.8333, 0.1806], ["N", 0.0, 0.0, 0.1806], ["N", 0.1667, 0.3333, 0.1806], ["N", 0.3333, 0.6667, 0.1806], ["N", 0.3333, 0.1667, 0.1806], ["N", 0.5, 0.5, 0.1806], ["N", 0.6667, 0.8333, 0.1806], ["N", 0.5, 0.0, 0.1806], ["N", 0.6667, 0.3333, 0.1806], ["N", 0.8333, 0.6667, 0.1806], ["N", 0.8333, 0.1667, 0.1806], ["Ga", 0.0, 0.5, 0.2226], ["Ga", 0.1667, 0.8333, 0.2226], ["Ga", 0.0, 0.0, 0.2226], ["Ga", 0.1667, 0.3333, 0.2226], ["Ga", 0.3333, 0.6667, 0.2226], ["Ga", 0.3333, 0.1667, 0.2226], ["Ga", 0.5, 0.5, 0.2226], ["Ga", 0.6667, 0.8333, 0.2226], ["Ga", 0.5, 0.0, 0.2226], ["Ga", 0.6667, 0.3333, 0.2226], ["Ga", 0.8333, 0.6667, 0.2226], ["Ga", 0.8333, 0.1667, 0.2226], ["N", 0.1667, 0.6667, 0.2363], ["N", 0.3333, 1.0, 0.2363], ["N", 0.1667, 0.1667, 0.2363], ["N", 0.3333, 0.5, 0.2363], ["N", 0.5, 0.8333, 0.2363], ["N", 0.5, 0.3333, 0.2363], ["N", 0.6667, 0.6667, 0.2363], ["N", 0.8333, 1.0, 0.2363], ["N", 0.6667, 0.1667, 0.2363], ["N", 0.8333, 0.5, 0.2363], ["N", 0.0, 0.8333, 0.2363], ["N", 1.0, 0.3333, 0.2363], ["H", 0.3333, 1.0, 0.2581], ["H", 0.1667, 0.1667, 0.2581], ["H", 0.3333, 0.5, 0.2581], ["H", 0.5, 0.8333, 0.2581], ["H", 0.6667, 0.6667, 0.2581], ["H", 0.6667, 0.1667, 0.2581], ["H", 0.8333, 0.5, 0.2581], ["H", 0.0, 0.8333, 0.2581], ["H", 1.0, 0.3333, 0.2581], ["O", 0.0812, 0.2562, 0.7268], ["Si", 0.0021, 0.9067, 0.8447], ["Si", 0.1902, 0.0902, 0.6591], ["O", 0.8958, 0.1167, 0.7669], ["O", 0.6425, 0.3131, 0.8774], ["O", 0.9379, 0.7934, 0.8184], ["O", 0.5694, 0.6353, 0.6815], ["Si", 0.3018, 0.5336, 0.8573], ["O", 0.1917, 0.4746, 0.6321], ["O", 0.1222, 0.7169, 0.9142], ["O", 0.397, 0.4825, 0.7784], ["O", 0.469, 0.0985, 0.9087], ["O", 0.5338, 0.0664, 0.8523], ["O", 0.5887, 0.9005, 0.8213], ["O", 0.9902, 0.2382, 0.8722], ["O", 0.4064, 0.0417, 0.7544], ["Si", 0.9569, 0.6558, 0.8219], ["Si", 0.8599, 0.9367, 0.9417], ["O", 0.4885, 0.4053, 0.9229], ["Be", 0.4096, 0.3744, 0.6505], ["O", 0.546, 0.4884, 0.636], ["Si", 0.2633, 0.4914, 0.7912], ["Si", 0.0607, 0.2245, 0.7607], ["O", 0.3064, 0.2176, 0.6377], ["O", 0.0003, 0.9549, 0.9609], ["O", 0.1723, 0.5128, 0.8762], ["O", 0.6576, 0.1386, 0.6875], ["Be", 0.9496, 0.8123, 0.6585], ["O", 0.2146, 0.8414, 0.7825], ["Si", 0.9823, 0.2443, 0.9453], ["O", 0.147, 0.1537, 0.7752], ["O", 0.0548, 0.9695, 0.6401], ["O", 0.7254, 0.5912, 0.7914], ["O", 0.2849, 0.0308, 0.6722], ["Si", 0.4113, 0.2599, 0.8312], ["Si", 0.4813, 0.4382, 0.7551], ["O", 0.1479, 0.9253, 0.7337], ["O", 0.7853, 0.1405, 0.8361], ["Si", 0.0306, 0.384, 0.8877], ["O", 0.2876, 0.2861, 0.8224], ["O", 0.9274, 0.9612, 0.7298], ["O", 0.9685, 0.482, 0.6411], ["Si", 0.6798, 0.5645, 0.8248], ["O", 0.5268, 0.6626, 0.9159], ["O", 0.1374, 0.0278, 0.828], ["O", 0.8634, 0.2436, 0.9658], ["Si", 0.1476, 0.1559, 0.8102], ["O", 0.9717, 0.8187, 0.69], ["O", 0.0428, 0.3653, 0.9216], ["Si", 0.4854, 0.1604, 0.7791], ["O", 0.1257, 0.1437, 0.6826], ["O", 0.1464, 0.9667, 0.9149], ["O", 0.5883, 0.2807, 0.9573], ["O", 0.7273, 0.2259, 0.9196], ["Si", 0.6503, 0.1567, 0.6529], ["O", 0.164, 0.8445, 0.963], ["Be", 0.6727, 0.6296, 0.6486], ["O", 0.34, 0.4062, 0.6737], ["O", 0.9074, 0.9803, 0.8523], ["Si", 0.2794, 0.7045, 0.7031], ["O", 0.5121, 0.3119, 0.7651], ["Si", 0.5785, 0.7831, 0.8435], ["Si", 0.7669, 0.3663, 0.9002], ["Si", 0.3337, 0.925, 0.6595], ["O", 0.0046, 0.5714, 0.9632], ["O", 0.2607, 0.6363, 0.7868], ["O", 0.1504, 0.5992, 0.6829], ["Si", 0.8114, 0.9695, 0.75], ["O", 0.7626, 0.1254, 0.6377], ["O", 0.6062, 0.1319, 0.7949], ["Si", 0.9213, 0.1319, 0.8455], ["O", 0.6132, 0.8904, 0.6808], ["O", 0.812, 0.5556, 0.8391], ["O", 0.3883, 0.1891, 0.8627], ["O", 0.6503, 0.6003, 0.8837], ["Si", 0.4943, 0.5166, 0.8992], ["O", 0.8918, 0.7234, 0.745], ["Si", 0.5054, 0.1584, 0.8755], ["O", 0.5511, 0.4091, 0.8294], ["Si", 0.6255, 0.0631, 0.8249], ["O", 0.2184, 0.8223, 0.6374], ["O", 0.1226, 0.3759, 0.7755], ["O", 0.6728, 0.7777, 0.6382], ["Si", 0.709, 0.0297, 0.6984], ["O", 0.2816, 0.1183, 0.9627], ["O", 0.7456, 0.8288, 0.7693], ["Si", 0.4187, 0.5156, 0.6985], ["O", 0.7308, 0.8695, 0.9633], ["Be", 0.0986, 0.8285, 0.8979], ["O", 0.3663, 0.6235, 0.7089], ["O", 0.4145, 0.7105, 0.6442], ["Si", 0.1544, 0.6888, 0.7968], ["O", 0.5344, 0.024, 0.9591], ["O", 0.6617, 0.8488, 0.8737], ["O", 0.6926, 0.9842, 0.7318], ["Si", 0.2582, 0.8943, 0.75], ["O", 0.6319, 0.6809, 0.8309], ["O", 0.0249, 0.1879, 0.8186], ["Si", 0.1436, 0.6907, 0.9465], ["O", 0.2489, 0.4774, 0.8257], ["O", 0.9833, 0.5977, 0.7907], ["Si", 0.675, 0.7499, 0.8973], ["Si", 0.9859, 0.8541, 0.7234], ["O", 0.2785, 0.6841, 0.9591], ["O", 0.87, 0.0916, 0.6905], ["Si", 0.0318, 0.2073, 0.6944], ["Si", 0.1601, 0.9819, 0.9478], ["O", 0.0257, 0.8276, 0.8703], ["O", 0.1146, 0.2673, 0.9642], ["O", 0.9106, 0.0905, 0.9301], ["O", 0.4879, 0.0194, 0.6418], ["O", 0.4178, 0.6951, 0.8538], ["Si", 0.623, 0.4328, 0.9419], ["O", 0.7584, 0.4772, 0.9224], ["O", 0.3698, 0.4546, 0.8762], ["O", 0.0448, 0.334, 0.6757], ["O", 0.6206, 0.5792, 0.7446], ["O", 0.4017, 0.4099, 0.7245], ["Si", 0.5543, 0.7552, 0.6616], ["Si", 0.5768, 0.1439, 0.936], ["O", 0.8179, 0.8292, 0.9154], ["O", 0.9114, 0.4263, 0.884], ["O", 0.3621, 0.8521, 0.6859], ["O", 0.649, 0.5348, 0.9692], ["O", 0.6452, 0.2896, 0.6409], ["O", 0.2547, 0.7615, 0.7333], ["Si", 0.7535, 0.6863, 0.7634], ["Si", 0.0908, 0.4762, 0.6586], ["O", 0.8342, 0.6843, 0.6414], ["O", 0.1201, 0.6985, 0.8313], ["O", 0.3983, 0.1464, 0.8077]]}, "definitions": "The barrier for holes is the channel's valence edge less the insulator's, and that for electrons is the insulator's conduction edge less the channel's. By our own rule, the glass's valence edge passes over one filled level for every 20 anions, which in oxides usually puts it 0.2 to 0.7 eV under the highest, and with nitrogen can put it further. Its conduction edge passes over up to as many empty levels that are spread over fewer than ten atoms.", "notes_on_the_results": {"known_limit": "Against 12 measured cases on GaN and SiC, ten of this method's conduction edges were within about 0.8 eV, as often high as low. MgO's was about 3 eV too low, and that of an oxide of Al and Ti 1.5 eV too high. So a change in the barrier for electrons between insulators was no better than predicting none. "}, "run_times": ["r²SCAN and HSE06 on the channel's crystal (4 atoms): 11 s on 16 vCPUs (Intel Xeon).", "melt, quench and vibrations of the glass with PET-MAD, 6 runs (116 atoms): 2,391 to 2,605 s each on 4 vCPUs (AMD EPYC).", "r²SCAN relaxation of the glass in the DFT code, 6 runs (116 atoms): 122 to 390 s each on 16 vCPUs (AMD EPYC, Intel Xeon).", "levels of the glass in the DFT code, once with HSE06 and twice with dielectric-dependent PBE0, 6 runs (116 atoms): 245 to 318 s each on 16 vCPUs (AMD EPYC, Intel Xeon).", "melt and quench of the insulator on the channel with PET-MAD, 10 runs (299 atoms): 760 to 2,266 s each on 16 vCPUs (AMD EPYC, Intel Xeon).", "r²SCAN relaxation of the stack in the DFT code, 10 runs (389 atoms): 322 to 597 s each on 16 vCPUs (AMD EPYC, Intel Xeon)."]}